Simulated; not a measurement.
{"material": "amorphous Al₀.₉Y₀.₁O₁.₅ on SiGe", "family": "amorphous insulators on silicon, germanium and other cubic channels", "design": {"channel": "SiGe", "host": "Al", "guest": "Y", "share": 0.1, "nitrogen": 0}, "what": "one periodic stack of amorphous Al₀.₉Y₀.₁O₁.₅ and SiGe(001), with two interfaces", "formula": "Al50Y6Ge44O100Si44", "method": "A stack is periodic, with two abrupt interfaces on SiGe(001), and has no native oxide, interlayer, hydrogen or fixed charge. The insulator has just enough extra anions to take the electrons of the faces' cut bonds. The channel is an unstrained, ordered cell of eight atoms, and not a random alloy. The insulator was melted and quenched between the faces by the learned potential PET-MAD, with every mass set to 25 u, under restraints that keep the channel whole, its back bonds free of anions, the anions apart and the film unpolarised. Then r²SCAN relaxed it for up to about eight steps at one k-point, with the channel's inner planes held, and lined up the two sides by the potentials at their atoms. The insulator's edges are medians over 6 cells of the glass alone, which PET-MAD quenched and r²SCAN relaxed. They are from PBE0 with 1/ε∞ of exact exchange, in one snapshot of PET-MAD's zero-point and 300 K vibrations. The channel's edges are HSE06's at r²SCAN's lattice, with the valence edge raised as spin–orbit coupling raises r²SCAN's. The code is our DFT code, but for the channel's lattice and spin–orbit shift and the glass's ε∞, which are VASP's.", "check_against_measurements": {"summary": "This method failed its check, against internal photoemission from one group on 12 channels and photoemission from seven groups on silicon. Between channels, a change in the insulator's conduction edge over the channel's valence edge was 0.68 eV off (root mean square), where 0.5 was allowed and predicting no change gives 0.70. A change of insulator was 0.69 eV off for electrons, against 0.64, and 0.87 for holes, against 0.92. Without silica, both were about twice as far off as predicting no change. Against internal photoemission, the conduction edges of insulators other than silica lay 0.5 eV too low on silicon, on average, and 0.5 eV too high on germanium. Barriers for holes were 0.7 eV too high on average, and Al₂O₃'s and HfO₂'s on silicon 0.9 to 2.3 eV too high. Nine of the alloy channels weren't compared, SiGe among them. The channel's gap, which the barrier for electrons subtracts, is unchecked, as are the density, the permittivity and the bonds.", "properties": {}}, "caveats": ["The potential feels no long-range field, and it sets where the ions near the interface end up, and so the interface's dipole. Melting eight pairs again in r²SCAN moved their mean barriers by up to 0.7 eV, and the standard errors leave that out.", "A stack has a gap if r²SCAN gives it over 0.3 eV at its one k-point. The others are averaged in, and the mean is unsound if they are the majority.", "By our own rule, a cell is partly crystallised if its cations' strongest Bragg peak is over half a perfect crystal's. Glassy ones have 0.15 to 0.4 of it, and some lie between.", "The hybrid's gaps of these glasses can miss those of real films by about 2 eV either way. Silica's is 9.9 eV against a measured 8.9 (Afanas'ev and Stesmans, 2000)."], "this_stack": {"electron_barrier_ev": 2.656, "hole_barrier_ev": 3.512, "r2scan_gap_at_one_k_point_ev": 1.066}, "mean_of_all_stacks": {"electron_barrier_ev": 2.011, "hole_barrier_ev": 4.156, "percent_with_a_gap": 90.0}, "partly_crystallised": false, "strongest_bragg_peak_of_the_cations": 0.251, "mean_atom_of_the_channel_faces": {"bonds_to_insulator_anions": 2.0, "bonds_to_insulator_cations": 0.062, "bonds_along_the_face": 0.0, "share_with_under_four_bonds": 0.0}, "largest_force_left_ev_angstrom": 0.157, "quench_ps": 13.8, "structure_from_learned_potential": {"lattice_angstrom": [[11.106, 0.0, 0.0], [0.0, 11.106, 0.0], [0.0, 0.0, 31.024]], "sites_fractional": [["Si", 0.0311, 0.0146, 0.4568], ["Ge", 0.2319, 0.2283, 0.4437], ["Si", 0.995, 0.4754, 0.4446], ["Ge", 0.2616, 0.7656, 0.4455], ["Si", 0.4763, 0.9645, 0.4494], ["Ge", 0.7557, 0.2798, 0.4486], ["Si", 0.5287, 0.5134, 0.4382], ["Ge", 0.7237, 0.7276, 0.4531], ["Si", 0.1217, 0.3682, 0.3988], ["Ge", 0.3872, 0.1173, 0.4041], ["Si", 0.122, 0.884, 0.4039], ["Ge", 0.3811, 0.6274, 0.4015], ["Si", 0.632, 0.3806, 0.3953], ["Ge", 0.8779, 0.1165, 0.4114], ["Si", 0.6163, 0.8657, 0.4044], ["Ge", 0.885, 0.6305, 0.4073], ["Si", 0.9949, 0.2409, 0.359], ["Ge", 0.2492, 0.0034, 0.3581], ["Si", 0.0042, 0.7539, 0.36], ["Ge", 0.2485, 0.5011, 0.3583], ["Si", 0.5035, 0.2487, 0.3579], ["Ge", 0.7456, 0.9987, 0.3623], ["Si", 0.5022, 0.7493, 0.3565], ["Ge", 0.76, 0.5107, 0.3568], ["Si", 0.1223, 0.125, 0.3132], ["Ge", 0.3778, 0.375, 0.3132], ["Si", 0.1223, 0.625, 0.3132], ["Ge", 0.3778, 0.875, 0.3132], ["Si", 0.6223, 0.125, 0.3132], ["Ge", 0.8778, 0.375, 0.3132], ["Si", 0.6223, 0.625, 0.3132], ["Ge", 0.8778, 0.875, 0.3132], ["Si", 0.0027, 0.0, 0.2685], ["Ge", 0.2472, 0.25, 0.2685], ["Si", 0.0027, 0.5, 0.2685], ["Ge", 0.2472, 0.75, 0.2685], ["Si", 0.5027, 0.0, 0.2685], ["Ge", 0.7472, 0.25, 0.2685], ["Si", 0.5027, 0.5, 0.2685], ["Ge", 0.7472, 0.75, 0.2685], ["Si", 0.1223, 0.375, 0.2237], ["Ge", 0.3778, 0.125, 0.2237], ["Si", 0.1223, 0.875, 0.2237], ["Ge", 0.3778, 0.625, 0.2237], ["Si", 0.6223, 0.375, 0.2237], ["Ge", 0.8778, 0.125, 0.2237], ["Si", 0.6223, 0.875, 0.2237], ["Ge", 0.8778, 0.625, 0.2237], ["Si", 0.0027, 0.25, 0.179], ["Ge", 0.2472, 0.0, 0.179], ["Si", 0.0027, 0.75, 0.179], ["Ge", 0.2472, 0.5, 0.179], ["Si", 0.5027, 0.25, 0.179], ["Ge", 0.7472, 0.0, 0.179], ["Si", 0.5027, 0.75, 0.179], ["Ge", 0.7472, 0.5, 0.179], ["Si", 0.1223, 0.125, 0.1342], ["Ge", 0.3778, 0.375, 0.1342], ["Si", 0.1223, 0.625, 0.1342], ["Ge", 0.3778, 0.875, 0.1342], ["Si", 0.6223, 0.125, 0.1342], ["Ge", 0.8778, 0.375, 0.1342], ["Si", 0.6223, 0.625, 0.1342], ["Ge", 0.8778, 0.875, 0.1342], ["Si", 0.0058, 0.0016, 0.0911], ["Ge", 0.251, 0.2463, 0.0896], ["Si", 0.0028, 0.5028, 0.0877], ["Ge", 0.2476, 0.7491, 0.088], ["Si", 0.5017, 0.0033, 0.0884], ["Ge", 0.7463, 0.2545, 0.0891], ["Si", 0.503, 0.5003, 0.0909], ["Ge", 0.7425, 0.7542, 0.089], ["Si", 0.1236, 0.3678, 0.0455], ["Ge", 0.3894, 0.1345, 0.0424], ["Si", 0.1321, 0.8891, 0.0454], ["Ge", 0.3829, 0.6218, 0.045], ["Si", 0.6259, 0.3869, 0.0452], ["Ge", 0.8877, 0.1336, 0.0484], ["Si", 0.6113, 0.8754, 0.0422], ["Ge", 0.8816, 0.639, 0.0449], ["Si", 0.0252, 0.2292, 0.0004], ["Ge", 0.2454, 0.0289, 0.996], ["Si", 0.9937, 0.7839, 0.0046], ["Ge", 0.2813, 0.461, 0.0035], ["Si", 0.5098, 0.2674, 0.9987], ["Ge", 0.7677, 0.9964, 0.0065], ["Si", 0.5027, 0.7342, 0.9965], ["Ge", 0.7289, 0.5398, 0.0016], ["O", 0.7715, 0.9162, 0.8765], ["Al", 0.612, 0.292, 0.5503], ["O", 0.3314, 0.9377, 0.6371], ["O", 0.5827, 0.0231, 0.6422], ["Al", 0.6675, 0.6824, 0.7796], ["Al", 0.1211, 0.9441, 0.8646], ["O", 0.4671, 0.3564, 0.5548], ["O", 0.0337, 0.5109, 0.6467], ["O", 0.1722, 0.8202, 0.898], ["Y", 0.9641, 0.1197, 0.657], ["O", 0.9024, 0.5335, 0.7206], ["Al", 0.7904, 0.6076, 0.6889], ["O", 0.5939, 0.1451, 0.5669], ["O", 0.5223, 0.5075, 0.9126], ["O", 0.2404, 0.3099, 0.8083], ["Al", 0.9196, 0.852, 0.6931], ["O", 0.6799, 0.3327, 0.8956], ["Al", 0.9205, 0.5619, 0.8582], ["Al", 0.4294, 0.0642, 0.6268], ["Al", 0.1956, 0.3039, 0.7522], ["O", 0.3903, 0.0442, 0.5696], ["Al", 0.8012, 0.7585, 0.8646], ["O", 0.2932, 0.4903, 0.8718], ["O", 0.8439, 0.1722, 0.8894], ["Al", 0.3153, 0.633, 0.7689], ["O", 0.4032, 0.8776, 0.8741], ["Al", 0.987, 0.4068, 0.6866], ["O", 0.539, 0.8949, 0.7179], ["O", 0.3716, 0.2845, 0.886], ["O", 0.3997, 0.1107, 0.7269], ["Al", 0.36, 0.3894, 0.8351], ["Al", 0.1547, 0.8134, 0.7664], ["O", 0.4764, 0.7294, 0.6511], ["O", 0.6892, 0.7309, 0.5994], ["O", 0.0747, 0.2885, 0.6605], ["O", 0.9834, 0.8217, 0.7457], ["Al", 0.1487, 0.2274, 0.8454], ["Al", 0.9886, 0.1185, 0.7744], ["O", 0.4512, 0.9944, 0.805], ["O", 0.7595, 0.0364, 0.9497], ["O", 0.761, 0.6018, 0.8717], ["O", 0.2051, 0.7432, 0.6573], ["O", 0.8827, 0.3857, 0.4601], ["O", 0.4105, 0.7718, 0.9591], ["Al", 0.2464, 0.069, 0.7243], ["Y", 0.4098, 0.0862, 0.8725], ["O", 0.2196, 0.9118, 0.7258], ["O", 0.6115, 0.272, 0.6698], ["O", 0.0351, 0.9119, 0.6606], ["Al", 0.4592, 0.2578, 0.697], ["O", 0.9012, 0.0095, 0.8053], ["Al", 0.8622, 0.9175, 0.9276], ["O", 0.8911, 0.4049, 0.873], ["O", 0.0119, 0.3409, 0.5675], ["O", 0.0745, 0.723, 0.968], ["O", 0.2933, 0.3079, 0.7075], ["O", 0.0447, 0.0723, 0.5841], ["O", 0.0789, 0.4023, 0.7382], ["Al", 0.6553, 0.9847, 0.6922], ["Al", 0.3938, 0.423, 0.9181], ["O", 0.7079, 0.3001, 0.5039], ["Al", 0.3752, 0.386, 0.51], ["O", 0.6907, 0.9472, 0.5659], ["Al", 0.1611, 0.4644, 0.9004], ["Al", 0.5337, 0.7309, 0.5983], ["O", 0.5323, 0.3358, 0.7394], ["Al", 0.4274, 0.8395, 0.8189], ["O", 0.2013, 0.0821, 0.8577], ["O", 0.199, 0.7079, 0.4921], ["O", 0.1266, 0.1354, 0.9828], ["O", 0.0484, 0.5712, 0.8952], ["O", 0.772, 0.4892, 0.9519], ["O", 0.3664, 0.8781, 0.465], ["O", 0.3104, 0.5106, 0.535], ["Y", 0.7292, 0.2592, 0.7314], ["O", 0.2671, 0.2806, 0.4972], ["O", 0.0026, 0.23, 0.8175], ["Al", 0.53, 0.4443, 0.7785], ["Al", 0.233, 0.249, 0.6553], ["Al", 0.8622, 0.0389, 0.8588], ["O", 0.6712, 0.6861, 0.7194], ["Al", 0.1695, 0.5815, 0.5221], ["O", 0.1729, 0.8593, 0.5707], ["O", 0.1872, 0.0911, 0.6722], ["O", 0.9248, 0.8313, 0.5756], ["O", 0.7067, 0.3817, 0.584], ["Al", 0.6934, 0.0708, 0.6023], ["O", 0.0924, 0.8906, 0.8119], ["O", 0.3807, 0.5017, 0.7894], ["O", 0.1011, 0.315, 0.8909], ["O", 0.6223, 0.6006, 0.4639], ["O", 0.622, 0.6569, 0.985], ["O", 0.9092, 0.1521, 0.7293], ["O", 0.886, 0.763, 0.9181], ["Al", 0.1945, 0.9056, 0.6667], ["Al", 0.5044, 0.0203, 0.7535], ["O", 0.46, 0.4135, 0.4661], ["O", 0.8045, 0.9558, 0.6831], ["O", 0.1462, 0.1457, 0.7588], ["O", 0.7528, 0.7833, 0.5034], ["Y", 0.0334, 0.7025, 0.6187], ["O", 0.9848, 0.982, 0.8927], ["O", 0.8835, 0.7186, 0.6672], ["O", 0.8251, 0.585, 0.5617], ["Al", 0.9305, 0.8411, 0.7994], ["O", 0.4064, 0.36, 0.9777], ["Al", 0.7758, 0.8054, 0.5588], ["O", 0.949, 0.2892, 0.9623], ["Y", 0.1422, 0.2065, 0.551], ["O", 0.055, 0.5032, 0.4913], ["Al", 0.6996, 0.5622, 0.5955], ["O", 0.8488, 0.3295, 0.679], ["O", 0.9533, 0.4963, 0.8059], ["O", 0.3311, 0.5268, 0.631], ["O", 0.8966, 0.8927, 0.9866], ["O", 0.12, 0.1296, 0.4699], ["O", 0.5874, 0.1973, 0.9632], ["O", 0.7564, 0.2847, 0.8053], ["O", 0.4608, 0.8351, 0.5648], ["O", 0.1495, 0.6425, 0.76], ["O", 0.3881, 0.6556, 0.7184], ["O", 0.5133, 0.3468, 0.8241], ["Al", 0.6769, 0.4916, 0.9065], ["Al", 0.9428, 0.2919, 0.907], ["Al", 0.023, 0.5423, 0.7574], ["Al", 0.6901, 0.1766, 0.919], ["O", 0.5358, 0.5756, 0.5828], ["O", 0.3912, 0.2036, 0.6468], ["Al", 0.4032, 0.4867, 0.5841], ["O", 0.7249, 0.5132, 0.6496], ["O", 0.2478, 0.4802, 0.9479], ["O", 0.7971, 0.1723, 0.621], ["Al", 0.3334, 0.6536, 0.6627], ["Al", 0.322, 0.8468, 0.921], ["Y", 0.8687, 0.4235, 0.5339], ["Al", 0.8942, 0.3501, 0.8199], ["Al", 0.0427, 0.7244, 0.9119], ["O", 0.6582, 0.5275, 0.7838], ["O", 0.2257, 0.3207, 0.6009], ["Al", 0.1025, 0.4303, 0.6043], ["O", 0.2984, 0.7751, 0.7942], ["O", 0.6053, 0.1325, 0.8711], ["O", 0.5407, 0.0199, 0.4907], ["Al", 0.5385, 0.9934, 0.5457], ["O", 0.9562, 0.7256, 0.8445], ["O", 0.7775, 0.7762, 0.804], ["O", 0.3052, 0.9945, 0.9436], ["Al", 0.035, 0.9317, 0.5577], ["Al", 0.639, 0.2743, 0.8452], ["O", 0.0016, 0.956, 0.5022], ["Al", 0.7327, 0.3314, 0.6397], ["O", 0.6407, 0.0856, 0.7366], ["Al", 0.5239, 0.7411, 0.7063], ["Al", 0.3196, 0.9005, 0.5805], ["O", 0.1089, 0.5694, 0.5731], ["O", 0.53, 0.7457, 0.7935]]}, "structure_after_r2scan": {"lattice_angstrom": [[11.106, 0.0, 0.0], [0.0, 11.106, 0.0], [0.0, 0.0, 31.024]], "sites_fractional": [["Si", 0.0277, 0.0126, 0.4549], ["Ge", 0.2289, 0.2271, 0.4429], ["Si", 0.992, 0.4739, 0.4438], ["Ge", 0.2591, 0.764, 0.4447], ["Si", 0.474, 0.9624, 0.448], ["Ge", 0.7532, 0.2805, 0.4475], ["Si", 0.5257, 0.5103, 0.4375], ["Ge", 0.7201, 0.7241, 0.4522], ["Si", 0.1202, 0.3672, 0.3987], ["Ge", 0.3853, 0.1185, 0.4045], ["Si", 0.1206, 0.8812, 0.4034], ["Ge", 0.3784, 0.6261, 0.4016], ["Si", 0.6299, 0.3792, 0.3946], ["Ge", 0.8735, 0.1163, 0.4117], ["Si", 0.615, 0.8628, 0.404], ["Ge", 0.8838, 0.6308, 0.4076], ["Si", 0.993, 0.24, 0.3588], ["Ge", 0.2484, 0.0021, 0.3579], ["Si", 0.0025, 0.7528, 0.3592], ["Ge", 0.2475, 0.4997, 0.3578], ["Si", 0.5018, 0.2476, 0.3574], ["Ge", 0.7442, 0.9969, 0.3616], ["Si", 0.5001, 0.7474, 0.3562], ["Ge", 0.7595, 0.5097, 0.3567], ["Si", 0.1223, 0.125, 0.3132], ["Ge", 0.3778, 0.375, 0.3132], ["Si", 0.1223, 0.625, 0.3132], ["Ge", 0.3778, 0.875, 0.3132], ["Si", 0.6223, 0.125, 0.3132], ["Ge", 0.8778, 0.375, 0.3132], ["Si", 0.6223, 0.625, 0.3132], ["Ge", 0.8778, 0.875, 0.3132], ["Si", 0.0027, 0.0, 0.2685], ["Ge", 0.2472, 0.25, 0.2685], ["Si", 0.0027, 0.5, 0.2685], ["Ge", 0.2472, 0.75, 0.2685], ["Si", 0.5027, 0.0, 0.2685], ["Ge", 0.7472, 0.25, 0.2685], ["Si", 0.5027, 0.5, 0.2685], ["Ge", 0.7472, 0.75, 0.2685], ["Si", 0.1223, 0.375, 0.2237], ["Ge", 0.3778, 0.125, 0.2237], ["Si", 0.1223, 0.875, 0.2237], ["Ge", 0.3778, 0.625, 0.2237], ["Si", 0.6223, 0.375, 0.2237], ["Ge", 0.8778, 0.125, 0.2237], ["Si", 0.6223, 0.875, 0.2237], ["Ge", 0.8778, 0.625, 0.2237], ["Si", 0.0027, 0.25, 0.179], ["Ge", 0.2472, 0.0, 0.179], ["Si", 0.0027, 0.75, 0.179], ["Ge", 0.2472, 0.5, 0.179], ["Si", 0.5027, 0.25, 0.179], ["Ge", 0.7472, 0.0, 0.179], ["Si", 0.5027, 0.75, 0.179], ["Ge", 0.7472, 0.5, 0.179], ["Si", 0.1223, 0.125, 0.1342], ["Ge", 0.3778, 0.375, 0.1342], ["Si", 0.1223, 0.625, 0.1342], ["Ge", 0.3778, 0.875, 0.1342], ["Si", 0.6223, 0.125, 0.1342], ["Ge", 0.8778, 0.375, 0.1342], ["Si", 0.6223, 0.625, 0.1342], ["Ge", 0.8778, 0.875, 0.1342], ["Si", 0.0046, 0.0017, 0.091], ["Ge", 0.2505, 0.246, 0.0898], ["Si", 0.0014, 0.5032, 0.0879], ["Ge", 0.2471, 0.7488, 0.0882], ["Si", 0.5014, 0.0022, 0.0884], ["Ge", 0.7461, 0.2542, 0.0894], ["Si", 0.5012, 0.5004, 0.0908], ["Ge", 0.7426, 0.753, 0.0888], ["Si", 0.1208, 0.3664, 0.0455], ["Ge", 0.3867, 0.1318, 0.0422], ["Si", 0.1296, 0.8865, 0.0451], ["Ge", 0.3788, 0.6198, 0.0441], ["Si", 0.6243, 0.3853, 0.0453], ["Ge", 0.8842, 0.1317, 0.0474], ["Si", 0.6092, 0.8724, 0.0419], ["Ge", 0.879, 0.6357, 0.0437], ["Si", 0.0231, 0.2275, 0.0003], ["Ge", 0.2407, 0.0265, 0.9963], ["Si", 0.9911, 0.7818, 0.0042], ["Ge", 0.278, 0.4575, 0.0032], ["Si", 0.5071, 0.2665, 0.9994], ["Ge", 0.7647, 0.9917, 0.0064], ["Si", 0.5005, 0.7311, 0.9961], ["Ge", 0.7243, 0.5365, 0.001], ["O", 0.7632, 0.9099, 0.8762], ["Al", 0.6086, 0.2866, 0.5493], ["O", 0.3216, 0.9312, 0.6357], ["O", 0.5728, 0.0167, 0.6411], ["Al", 0.6578, 0.6762, 0.7797], ["Al", 0.113, 0.9378, 0.8637], ["O", 0.4637, 0.3511, 0.5542], ["O", 0.0244, 0.5026, 0.6453], ["O", 0.1644, 0.8149, 0.8972], ["Y", 0.9568, 0.1123, 0.6562], ["O", 0.8939, 0.5261, 0.72], ["Al", 0.781, 0.6006, 0.689], ["O", 0.5888, 0.1398, 0.5657], ["O", 0.5147, 0.5021, 0.913], ["O", 0.2311, 0.3021, 0.8077], ["Al", 0.9093, 0.8448, 0.6922], ["O", 0.6709, 0.3275, 0.8946], ["Al", 0.9124, 0.5549, 0.858], ["Al", 0.4199, 0.0575, 0.6261], ["Al", 0.1863, 0.2967, 0.7516], ["O", 0.3829, 0.039, 0.5686], ["Al", 0.7921, 0.7519, 0.8646], ["O", 0.2855, 0.4839, 0.8711], ["O", 0.8362, 0.1662, 0.8897], ["Al", 0.3054, 0.6261, 0.7683], ["O", 0.3931, 0.8728, 0.8736], ["Al", 0.9784, 0.4, 0.6859], ["O", 0.5283, 0.8872, 0.7167], ["O", 0.3637, 0.2784, 0.8858], ["O", 0.3899, 0.1022, 0.7259], ["Al", 0.3505, 0.382, 0.8345], ["Al", 0.1449, 0.8066, 0.7656], ["O", 0.4674, 0.7223, 0.6503], ["O", 0.6816, 0.7254, 0.5988], ["O", 0.0659, 0.2811, 0.6602], ["O", 0.9732, 0.8155, 0.745], ["Al", 0.1389, 0.2207, 0.8448], ["Al", 0.9792, 0.1112, 0.7736], ["O", 0.4411, 0.9885, 0.8044], ["O", 0.7512, 0.0291, 0.9496], ["O", 0.7529, 0.5952, 0.8716], ["O", 0.1957, 0.7352, 0.6558], ["O", 0.8784, 0.3867, 0.4595], ["O", 0.4087, 0.7684, 0.9583], ["Al", 0.2367, 0.0608, 0.7235], ["Y", 0.4009, 0.0806, 0.872], ["O", 0.2092, 0.9037, 0.7246], ["O", 0.6022, 0.2656, 0.6688], ["O", 0.0255, 0.9045, 0.6599], ["Al", 0.4502, 0.2505, 0.6964], ["O", 0.8918, 0.0028, 0.805], ["Al", 0.8545, 0.9113, 0.927], ["O", 0.883, 0.3983, 0.8725], ["O", 0.0079, 0.3348, 0.5656], ["O", 0.0678, 0.7201, 0.9667], ["O", 0.2844, 0.3011, 0.7071], ["O", 0.0386, 0.0663, 0.5825], ["O", 0.07, 0.3953, 0.7376], ["Al", 0.6447, 0.9767, 0.6911], ["Al", 0.3864, 0.4171, 0.9175], ["O", 0.7047, 0.2965, 0.5028], ["Al", 0.3719, 0.3819, 0.5096], ["O", 0.6835, 0.9412, 0.5656], ["Al", 0.1538, 0.4586, 0.9001], ["Al", 0.5262, 0.7253, 0.5976], ["O", 0.5237, 0.3279, 0.7387], ["Al", 0.4175, 0.8336, 0.8185], ["O", 0.1926, 0.0759, 0.8568], ["O", 0.2001, 0.7036, 0.4914], ["O", 0.1243, 0.1341, 0.9824], ["O", 0.0405, 0.565, 0.8951], ["O", 0.7652, 0.4824, 0.9513], ["O", 0.3622, 0.8782, 0.4634], ["O", 0.3064, 0.5053, 0.5351], ["Y", 0.7204, 0.2508, 0.7304], ["O", 0.2636, 0.2762, 0.4968], ["O", 0.9933, 0.2231, 0.8168], ["Al", 0.5203, 0.4367, 0.7776], ["Al", 0.224, 0.2421, 0.655], ["Al", 0.8529, 0.0333, 0.8585], ["O", 0.6616, 0.6791, 0.7192], ["Al", 0.1668, 0.5779, 0.5216], ["O", 0.1656, 0.8533, 0.5691], ["O", 0.1778, 0.0838, 0.6714], ["O", 0.9181, 0.8255, 0.5741], ["O", 0.7016, 0.3764, 0.5834], ["Al", 0.6858, 0.0646, 0.6019], ["O", 0.083, 0.8831, 0.8112], ["O", 0.3707, 0.4942, 0.7885], ["O", 0.0931, 0.3095, 0.89], ["O", 0.621, 0.5961, 0.463], ["O", 0.6194, 0.6544, 0.9837], ["O", 0.9, 0.1436, 0.7284], ["O", 0.8766, 0.7568, 0.9182], ["Al", 0.1853, 0.8972, 0.6654], ["Al", 0.4946, 0.012, 0.7527], ["O", 0.4563, 0.4116, 0.4658], ["O", 0.7934, 0.9471, 0.6816], ["O", 0.1365, 0.1385, 0.7578], ["O", 0.7463, 0.778, 0.5031], ["Y", 0.0219, 0.6942, 0.6174], ["O", 0.9763, 0.9752, 0.8916], ["O", 0.874, 0.7109, 0.6666], ["O", 0.8231, 0.5795, 0.5637], ["Al", 0.9216, 0.8345, 0.7991], ["O", 0.4019, 0.3569, 0.9781], ["Al", 0.7684, 0.8007, 0.5586], ["O", 0.9462, 0.2856, 0.9619], ["Y", 0.1388, 0.1986, 0.5503], ["O", 0.0533, 0.5019, 0.4901], ["Al", 0.6932, 0.5569, 0.5958], ["O", 0.8398, 0.3234, 0.6786], ["O", 0.9445, 0.4896, 0.8055], ["O", 0.3249, 0.5185, 0.6307], ["O", 0.8932, 0.8892, 0.9858], ["O", 0.1183, 0.1263, 0.4677], ["O", 0.5834, 0.1963, 0.9634], ["O", 0.7471, 0.2783, 0.8047], ["O", 0.454, 0.8293, 0.564], ["O", 0.1398, 0.6358, 0.7593], ["O", 0.378, 0.6488, 0.7177], ["O", 0.5027, 0.3378, 0.823], ["Al", 0.669, 0.486, 0.9063], ["Al", 0.9349, 0.2865, 0.9068], ["Al", 0.0137, 0.5351, 0.7569], ["Al", 0.6821, 0.1717, 0.9186], ["O", 0.53, 0.5698, 0.5823], ["O", 0.382, 0.1964, 0.6463], ["Al", 0.3983, 0.4799, 0.584], ["O", 0.7146, 0.5067, 0.6497], ["O", 0.2419, 0.4735, 0.9475], ["O", 0.7894, 0.1656, 0.6208], ["Al", 0.3244, 0.6462, 0.6619], ["Al", 0.3146, 0.8413, 0.9211], ["Y", 0.8648, 0.4213, 0.5337], ["Al", 0.8849, 0.3436, 0.8194], ["Al", 0.0335, 0.7195, 0.9107], ["O", 0.6469, 0.5215, 0.7838], ["O", 0.2184, 0.3134, 0.6008], ["Al", 0.0962, 0.4237, 0.6031], ["O", 0.2892, 0.7686, 0.7934], ["O", 0.5967, 0.1267, 0.8708], ["O", 0.5374, 0.0141, 0.4901], ["Al", 0.5321, 0.9882, 0.5451], ["O", 0.9478, 0.7192, 0.8449], ["O", 0.7697, 0.7684, 0.8037], ["O", 0.2976, 0.9886, 0.9437], ["Al", 0.0284, 0.9256, 0.5561], ["Al", 0.6294, 0.2684, 0.8445], ["O", 0.999, 0.9534, 0.5004], ["Al", 0.724, 0.3257, 0.6392], ["O", 0.6302, 0.078, 0.7353], ["Al", 0.5143, 0.7331, 0.7055], ["Al", 0.3119, 0.8943, 0.5791], ["O", 0.1038, 0.5635, 0.5722], ["O", 0.5217, 0.741, 0.7938]]}, "definitions": "The barrier for holes is the channel's valence edge less the insulator's, and that for electrons is the insulator's conduction edge less the channel's. By our own rule, the glass's valence edge passes over one filled level for every 20 anions, which in oxides usually puts it 0.2 to 0.7 eV under the highest, and with nitrogen can put it further. Its conduction edge passes over up to as many empty levels that are spread over fewer than ten atoms.", "run_times": ["r²SCAN and HSE06 on the channel's crystal in our DFT code (8 atoms): 40 s on 16 vCPUs (AMD EPYC).", "melt, quench and vibrations of the glass with PET-MAD, 6 runs (120 atoms): 1,290 to 1,602 s each on 4 vCPUs (Intel Xeon).", "r²SCAN relaxation of the glass in our DFT code, 6 runs (120 atoms): 128 to 296 s each on 16 vCPUs (AMD EPYC, Intel Xeon).", "levels of the glass in our DFT code, once with HSE06 and twice with dielectric-dependent PBE0, 6 runs (120 atoms): 147 to 430 s each on 16 vCPUs (AMD EPYC, Intel Xeon).", "melt and quench of the insulator on the channel with PET-MAD, 10 runs (244 atoms): 1,298 to 1,813 s each on 16 vCPUs (AMD EPYC).", "r²SCAN relaxation of the stack in our DFT code, 10 runs (244 atoms): 127 to 325 s each on 16 vCPUs (AMD EPYC, Intel Xeon)."]}